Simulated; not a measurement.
{"formula": "NaTlCd2O4", "space_group": "I4/mmm", "property": "band gap", "method": {"name": "HSE06, without phonons or spin–orbit coupling, but for the values that name the coupling", "program": "dft", "known_error": "In our tests on 31 oxides and halides of Zn, Cd, Ga, In, Ge, Sn or Sb, HSE06's gap was nearly always narrower than the measured one, by 0.55 eV on average."}, "notes": ["The change that spin–orbit coupling makes to the gap is from HSE06 made self-consistent with it.", "Coordinates of k are in the reciprocal axes of the conventional cell."], "values": {"band_gap_eV": 0.89, "gap_type": "indirect", "valence_top_at": "zone-boundary point k = (0.5, 0.5, 0)", "conduction_bottom_at": "Γ", "least_direct_gap_eV": 2.05, "least_direct_gap_at": "Γ", "band_gap_with_spin_orbit_eV": 0.9, "least_direct_gap_with_spin_orbit_eV": 2.03}, "structure": {"cell": {"a": 4.733, "c": 9.324}, "sites": [["Na", "2a", 0, 0, 0], ["Tl", "2b", 0, 0, 0.5], ["Cd", "4d", 0, 0.5, 0.25], ["O", "4c", 0, 0.5, 0], ["O", "4e", 0, 0, 0.2635]], "relaxed_in": "r²SCAN", "starting_structure": "a calculated one from the Alexandria database"}, "ground_state": {"method": "r²SCAN", "program": "dft", "energy_above_hull_meV_per_atom": 17, "band_gap_eV": 0.14, "band_gap_with_spin_orbit_eV": 0.14, "magnetic_order": "none"}, "run_times": {"this_property": ["HSE06 single point with band energies (8 atoms, 147 k-points, bands at 2 k-points): 20 s on 16 vCPUs (Intel Xeon).", "HSE06 single point (8 atoms, 32 k-points): 8 s on 16 vCPUs (Intel Xeon).", "HSE06+SOC single point (8 atoms, 32 k-points): 36 s on 16 vCPUs (Intel Xeon).", "Together these used 17 vCPU-minutes."]}}